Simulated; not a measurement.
{"formula": "La3AuO6", "space_group": "P2/m", "property": "orbital make-up of the electronic states", "method": {"name": "r²SCAN, with Löwdin's projections of the states", "program": "our DFT code", "known_error": "In our tests on 61 crystals, our DFT code and VASP agreed within 0.05 eV on a centre and 1 point on a share nine times in ten, but another choice of orbitals often changes a share by 10 to 60% of itself, and typically moves a centre by 0.1 eV, or by 0.3 for an early metal's d and 0.7 for a metal's p."}, "notes": ["Our DFT code projects the states on free atoms' orbitals, made orthogonal by Löwdin's method, and our own script averages over energy, so counts and shares are approximate.", "A shell's centre is the mean energy of the middle 80% of its filled states, over all its element's atoms, and its marks are the means around their 10% and 90% points. Its count includes its share of the bonds, so a formally empty shell has one too.", "What a shell has below the lowest energy that is counted, as in the 2s bands of N, O and F, is left out, so its count can be short.", "Energies are from the valence-band top, and states are counted down to −12 eV. A shell may have gaps between its marks, so its centre is a mean and needn't be a level. Weight in a distant band can pull a mark far out, and the centre too.", "The shares of the highest filled and the lowest empty state are means over any states that are degenerate with them. Those within 0.3 eV can differ, since a flatter band nearby can outweigh that state.", "The rest of the states lies in shells that aren't named, such as most elements' outer s, or in no orbital, as between the atoms. Most metals' empty p shells aren't projected on, so their neighbours' counts and shares take in part of that weight.", "The d shell of La is wide enough to take in part of the neighbours' states, so its weight in the filled states can be too high.", "The f shell of La is empty in the free atom, so its count is mixed in from other states, and its weight in the filled states depends much on the projection.", "r²SCAN puts the empty f levels of La too low, so their share of the lowest empty states can be too high.", "These states are calculated without spin–orbit coupling, which would split Au 5d.", "The remaining notes are on the crystal's structure and ground state.", "In our tests on compounds of Rh, Ir, Pd, Pt or Au with oxygen or a halogen, the gap in r²SCAN was typically 30 to 50% narrower than HSE06's, which may itself be too wide."], "values": {"filled_shells": {"La 5d": {"electrons_per_atom": 1.2, "centre_eV": -2.27, "lower_mark_eV": -4.2, "upper_mark_eV": -0.9}, "La 4f": {"electrons_per_atom": 0.2, "centre_eV": -1.34, "lower_mark_eV": -3.0, "upper_mark_eV": -0.4}, "Au 5d": {"electrons_per_atom": 8.7, "centre_eV": -3.95, "lower_mark_eV": -5.6, "upper_mark_eV": -0.7}, "O 2p": {"electrons_per_atom": 4.8, "centre_eV": -1.83, "lower_mark_eV": -4.3, "upper_mark_eV": -0.5}}, "shares_within_0.3_eV_of_the_valence_band_top_percent": {"O 2p": 73, "Au 5d": 19, "La 4f": 2, "La 5d": 2, "the rest": 3}, "shares_within_0.3_eV_of_the_conduction_band_bottom_percent": {"O 2p": 38, "Au 5d": 36, "La 5d": 12, "La 4f": 3, "the rest": 11}, "shares_of_the_highest_filled_state_percent": {"O 2p": 70, "Au 5d": 24, "La 4f": 2, "La 5d": 1, "the rest": 3}, "shares_of_the_lowest_empty_state_percent": {"Au 5d": 35, "O 2p": 35, "La 5d": 12, "La 4f": 3, "the rest": 15}}, "structure": {"cell": {"a": 3.993, "b": 5.75, "c": 6.978, "beta": 104.17}, "sites": [["La", "1a", 0, 0, 0], ["La", "2n", 0.3859, 0.5, 0.726], ["Au", "1c", 0, 0, 0.5], ["O", "2j", 0.5, 0.2536, 0], ["O", "4o", 0.1378, 0.2494, 0.3335]], "relaxed_in": "r²SCAN", "starting_structure": "a calculated one, made by putting other elements into a structure from the Materials Project or the Crystallography Open Database and relaxing it with the learned potential PET-OMat"}, "ground_state": {"method": "r²SCAN", "program": "our DFT code", "energy_above_hull_meV_per_atom": 0, "magnetic_order": "none"}, "notes_on_the_results": {"notes": ["The remaining notes are on the crystal's structure and ground state.", "The crystal's relaxation began in space group P-1 with 10 atoms in the primitive cell, and ended within 0.03 Å of the higher symmetry of space group P2/m."]}, "run_times": {"this_property": ["Our DFT code, r²SCAN single point with density of states (10 atoms, 140 k-points, 1,120-point k-mesh for the density of states): 28 s on 16 vCPUs (AMD EPYC)."]}}